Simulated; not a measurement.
{"formula": "NbNi2Pt6", "space_group": "C2/m", "property": "magnetic moments under pressure", "method": {"name": "r²SCAN, from cells of slightly less and more volume with the shape and atoms relaxed, at 0 K", "program": "dft", "known_error": "In our tests of r²SCAN on three strongly magnetic metals, the net moment's fall with pressure was within 12% of the measured one in two of them, but three times too small in YFe₂, and in 29 crystals whose d ln m/d ln V was 1 or more, another meta-GGA found no magnetic order in half, and typically differed by a factor of two in the rest."}, "notes": ["The values leave out spin–orbit coupling.", "The remaining notes are on the crystal's structure and ground state.", "r²SCAN can give a metal moments that are too large, or that the real one lacks, and can choose the wrong order."], "caution": "The crystal's structure or ground state is in some doubt; see the notes after the results.", "values": {"log_moment_slope_with_log_volume": 4.06, "hydrostatic_bulk_modulus_GPa": 243}, "structure": {"cell": {"a": 11.651, "b": 3.84, "c": 6.187, "beta": 108.89}, "sites": [["Nb", "2a", 0, 0, 0], ["Ni", "4i", 0.447, 0, 0.6657], ["Pt", "4i", 0.1058, 0, 0.6681], ["Pt", "4i", 0.2182, 0, 0.3346], ["Pt", "4i", 0.342, 0, 0.9965]], "relaxed_in": "r²SCAN", "starting_structure": "a calculated one from the Alexandria database"}, "ground_state": {"method": "r²SCAN", "program": "dft", "energy_above_hull_meV_per_atom": 46, "magnetic_order": "antiferromagnetic", "kind_of_order_is_decided_in_this_method": false}, "notes_on_the_results": {"notes": ["With 2% less and more volume (steps of 0.02 in ln V), and the shape and atoms relaxed, in the same magnetic order, the pressure changes by +5.12 and −4.60 GPa, which is a bulk modulus of 243 GPa. Each 1% of volume changes a by 0.32%, b by 0.34% and c by 0.36%, and the angles too.", "The integral of the spin density's size, which is 0.21 μB per atom, changes by −8.77% when squeezed and by +7.45% when stretched, so d ln m/d ln V is 4.06.", "The remaining notes are on the crystal's structure and ground state.", "The magnetic order is undecided, since the lowest states are too close to rank with confidence."]}, "run_times": {"this_property": ["r²SCAN relaxation in a fixed cell, 7 runs (18 atoms, 336 k-points, spin-polarised): from 63 s (2 steps) to 2.4 min (3 steps) on 16 vCPUs (Intel Xeon), summing to 12 min."]}}